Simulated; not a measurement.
{"formula": "Ti3O3N2", "space_group": "Cmcm", "property": "point defect", "of": {"defect": "O vacancy", "site": ["O", "8f", 0, 0.0449, 0.118]}, "method": {"name": "HSE06 supercell at one k-point, with the atoms held where r²SCAN left them after a search in PBEsol, and corrected for its size", "program": "VASP 6.6.1, with our DFT code for the band gap and the permittivities, and pydefect 0.10.1 for the correction", "known_error": "Seven anion vacancies' levels were 0.5 eV from measured ones on average."}, "notes": ["A shallow level's depth isn't the hybrid's own, since the model takes its mass and permittivity from the study in r²SCAN. In such a compound of Ti, HSE06's gap may be too wide as well as too narrow, and the levels' depths err with it.", "The remaining notes are on the crystal's structure and ground state.", "The gap in r²SCAN is typically 20 to 30% too narrow, by our tests."], "caution": "Some of these results are doubtful; see the notes after them.", "structure": {"cell": {"a": 3.814, "b": 9.749, "c": 9.833}, "sites": [["Ti", "4c", 0, 0.1992, 0.25], ["Ti", "8f", 0, 0.1433, 0.5528], ["O", "4c", 0, 0.7511, 0.25], ["O", "8f", 0, 0.0449, 0.118], ["N", "8f", 0, 0.3071, 0.0772]], "relaxed_in": "r²SCAN", "starting_structure": "a calculated one from the Materials Project"}, "values": {"host_band_gap_eV": 2.73, "stable_charges": [2, 1, 0], "further_charges_may_be_stable": true, "transition_levels": [{"charges": "+2/+1", "above_valence_band_eV": 2.69, "below_conduction_band_eV": 0.04, "kind": "shallow donor"}, {"charges": "+1/0", "above_valence_band_eV": 2.72, "below_conduction_band_eV": 0.01, "kind": "shallow donor"}]}, "ground_state": {"method": "r²SCAN", "program": "our DFT code", "energy_above_hull_meV_per_atom": 14, "magnetic_order": "none"}, "notes_on_the_results": {"notes": ["Charges from +2 to 0 were calculated, in a supercell of 80 atoms whose images lie 9.7 Å apart. There, at one mean-value k-point, away from Γ, VASP relaxed six defect structures with PBEsol, and then, with r²SCAN, the best at each charge that the defect held. A relaxation stops, often at its first step in the second functional, once it is predicted to gain under 4 meV more in the first or 8 meV in the second, and that gain is counted. One that runs out of steps may have up to 50 meV left. The size correction (after Kumagai and Oba) uses a static permittivity of 22 to 58 by axis. Of two sites it is on the one that is lowest at a charge of +2, by 0.54 eV in PBEsol. Its other charges were started only there, and on another site its levels may differ.", "VASP then ran HSE06 on two of the defect's structures and on the perfect cell, with the atoms held. Those are the states that were stable in r²SCAN or might become so, and the hybrid hasn't tested any other charge. The valence-band top is the perfect cell's highest level, moved by r²SCAN's step from its k-point to the true top, and the gap of 2.7 eV is HSE06's by our DFT code.", "As the Fermi level rises through the gap, the defect's charge goes from +2 to +1, then 0. (+2/+1) is shallow: no deeper state of its electron was found, and a hydrogen-like model with a calculated band mass of 1 free-electron masses binds it by roughly 0.042 eV. (+1/0) is shallow: no deeper state of its electron was found, and a hydrogen-like model with a calculated band mass of 1 free-electron masses binds it by roughly 0.011 eV. No negative state was found to be stable in the gap.", "Counting from the valence-band top, the study from r²SCAN's energies, in the same gap, has (+2/+1) shallow, about 0.042 eV from the conduction-band bottom by a hydrogen-like model; (+1/0) shallow, about 0.011 eV from the conduction-band bottom by a hydrogen-like model.", "At a charge of +2, its 3 nearest Ti (at first 1.93 to 1.99 Å away) move about 0.25 Å outwards.", "In HSE06 some of the charge is in a band at a charge of +1, so that state is left out.", "No run was made at a negative charge, since the search stops where PBEsol shows no level of the defect's own for more electrons, so such a state isn't ruled out.", "These further numbers aren't settled. A state at a charge of +1 isn't counted, since some of the charge is in a band. If it is counted, then by HSE06's own states, at +2 and +1, (+2/+1) lies 0.04 eV below the conduction-band bottom. The energy of so spread an electron depends on the cell. At its one k-point, the perfect crystal's lowest empty level lies 0.25 eV above the conduction-band bottom, and the electron gains up to 0.14 eV by exchange with itself.", "The study in r²SCAN has these doubts, which the hybrid hasn't tested. With the Fermi level at the conduction-band bottom, N on O's site and a distant vacancy of N together cost 0.9 eV less, so there this vacancy may turn into such a pair.", "Another form of this crystal is 4 meV per atom lower, so this one may be unstable to a distortion that this supercell can't hold."]}, "run_times": {"this_property": ["Our DFT code, r²SCAN single point (16 atoms, 48 k-points): 15 s on 4 vCPUs (Intel Xeon).", "Our DFT code, HSE06 single point with band energies (16 atoms, 81 k-points, bands at 3 k-points): 98 s on 16 vCPUs (AMD EPYC).", "Our DFT code, r²SCAN single point with band energies (16 atoms, 108 k-points, bands at 4 k-points): 11 s on 4 vCPUs (AMD EPYC).", "Our DFT code, r²SCAN DFPT Γ-point phonons, permittivity and Born charges with their ground state (16 atoms, 80 k-points, further k-points of its own for the field's response): 36 s on 16 vCPUs (AMD EPYC).", "pydefect, finite-size charge corrections, 11 runs: 2 to 3 s each on 4 vCPUs (AMD EPYC), summing to 30 s.", "Its runs, timed or not, include those on the perfect crystal, and the semilocal search for the defect's structures."]}}